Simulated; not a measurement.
{"formula": "LaMg4Ni2", "space_group": "P4_2/mnm", "property": "electric field gradients and quadrupole couplings", "method": {"name": "r²SCAN", "program": "our DFT code", "known_error": "In our tests on 74 crystals, 83 quadrupole couplings of various elements lay typically 10% from the measured ones, and within 25% four times in five, though small ones can be far off."}, "notes": ["The gradients are for atoms at rest. Vzz is the tensor's principal value of largest size. A coupling is the size of eQVzz/h, for the isotope's tabulated quadrupole moment Q (Stone, IAEA, INDC(NDS)-0833, 2021).", "The gradient at Ni is less sure than the known error says. In our repeats of gradients over 0.3 × 10²¹ V/m² that passed our other checks, our DFT code's and VASP's sizes differed by over a quarter at 17 of 48 sites of Ni and 12 of 44 of Ir, against 4% of all others."], "caution": "Some of these results are doubtful; see the notes after them.", "structure": {"cell": {"a": 8.773, "c": 3.641}, "sites": [["La", "2a", 0, 0, 0], ["Mg", "8i", 0.1658, 0.6008, 0], ["Ni", "4f", 0.3242, 0.3242, 0]], "relaxed_in": "r²SCAN", "starting_structure": "a calculated one from the Alexandria database"}, "values": {"sites": {"La": {"Vzz_1e21_V_per_m2": 9.03, "asymmetry": 0.31, "Vzz_axis": "along c", "isotope": "139La", "quadrupole_coupling_size_MHz": 45.0, "highest_NQR_line_MHz": 9.55}, "Mg": {"Vzz_1e21_V_per_m2": -1.39, "asymmetry": 0.49, "isotope": "25Mg", "quadrupole_coupling_size_MHz": 6.71, "highest_NQR_line_MHz": 1.93}, "Ni": {"Vzz_1e21_V_per_m2": -3.75, "asymmetry": 0.59, "isotope": "61Ni", "quadrupole_coupling_size_MHz": 14.7, "highest_NQR_line_MHz": 7.76}}}, "ground_state": {"method": "r²SCAN", "program": "our DFT code", "energy_above_hull_meV_per_atom": 46, "magnetic_order": "none"}, "notes_on_the_results": {"notes": ["At Mg and Ni, a coarser mesh of k-points may change the gradient by up to a quarter, or by 0.04 × 10²¹ V/m² where it is small."]}, "run_times": {"this_property": ["Our DFT code, r²SCAN single point with electric field gradients (14 atoms, 648 k-points): 16 s on 16 vCPUs (AMD EPYC).", "Our DFT code, r²SCAN single point with electric field gradients (14 atoms, 288 k-points): 26 s on 4 vCPUs (AMD EPYC).", "Together these used 6.0 vCPU-minutes."]}}